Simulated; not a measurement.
{"material": "amorphous SiO₂/largely crystalline HfO₂ with an oxide layer of 50% Ge and 50% Sr, at 3.6×10¹⁴ cations/cm²", "family": "thinner and thicker dipole layers between amorphous silica and largely crystalline hafnia", "design": {"dopant": "Sr", "codopant": "Ge", "share": 50, "cations": 4}, "added_cations_1e14_per_cm2": {"Ge": 1.81, "Sr": 1.81}, "method": "Learned potentials made this structure. NEP89 quenched the two films, and PET-MAD relaxed them, and then, with every mass set to 25 u, melted the middle of the stack at 5000 K, held it at 3200 K for 4.5 ps, cooled it to 1400 K in 9 ps and then to 100 K, and relaxed it. r²SCAN at 500 eV (PAW, Γ point, dipole correction) then relaxed it for up to 12 steps, towards 0.12 eV/Å. Atoms tagged 0 stayed where the potentials put them, and those tagged 2 moved as one body. The undoped stacks' and crystalline oxides' values were calculated beforehand in the DFT code, with the same PAW files. A threshold shift is the vacuum step of a blank, which is the same stack with a layer of HfO₂, less this stack's. The blank's layer has as many cations as this one. What HSE06 adds to the blank is taken from a blank with eight. No cell was tested for whether bonds still join the silica to the hafnia.", "check_against_measurements": "At this dose the method failed its check. With La, Al and Y, mean shifts from the blank were 0.165 V off, where predicting no shift gives 0.166, though the three came out in the measured order. From the stack with no layer, which wasn't the check's zero, they were 0.05 V off. The measured values were interpolated or scaled from other doses, and the other elements and quantities are unchecked at this one. No measured shift was compared for Ge. Measured with Sr alone, in other stacks: the most negative of five caps of unknown dose (Kirsch et al., Applied Physics Letters, 2008), whose shifts were 0.25 to 0.6 V in size (Sivasubramani et al., VLSI Symposium 2007).", "limits": "There is no silicon channel, gate metal or fixed charge, and the layer was put at the interface by hand. The potentials have no explicit long-range electrostatics. PET-MAD's energies favour large dipoles more than r²SCAN's do, so it probably exaggerates differences between layers. The slab's free faces can set its gap. The melt's height is fixed by an assumed volume for each oxide, which the added thickness mostly repeats.", "note": "This is one small glass. Its step scatters from glass to glass by 0.6 to 1.2 V, depending on the layer, so only the mean of many is a prediction. A state's shares are as the DFT code divides it among the atoms, and another division would give other shares.", "zero_of_the_shifts": "The blank only adds HfO₂ to HfO₂, which should shift nothing, yet its vacuum step lies 0.21 ± 0.05 V from that of the stack with no layer, for an unknown cause. So the zero of these shifts is unsure by about that much, and those from the blank were mostly more negative than the measured ones.", "threshold_shift_of_all_cells_V": {"mean": -0.44, "standard_error": 0.072, "cells": 128, "mean_from_the_stack_with_no_layer": -0.226}, "r2SCAN": {"vacuum_step_hafnia_less_silica_eV": -0.282, "slab_gap_eV": 4.19, "highest_filled_state_shares": {"O": 0.95, "Si": 0.0, "Hf": 0.05, "Ge": 0.0, "Sr": 0.0}, "lowest_empty_state_shares": {"O": 0.62, "Si": 0.1, "Hf": 0.15, "Ge": 0.09, "Sr": 0.03}, "threshold_shift_V": -1.505, "largest_force_left_eV_per_angstrom": 0.116, "dopants": {"Ge": {"effective_coordination_number": 4.71, "oxygen_bond_angstrom": 1.811, "share_of_its_oxygens_on_Si": 0.38, "share_of_its_oxygens_on_Hf": 0.5}, "Sr": {"effective_coordination_number": 4.87, "oxygen_bond_angstrom": 2.493, "share_of_its_oxygens_on_Si": 0.5, "share_of_its_oxygens_on_Hf": 0.58}}, "Si_O_Si_bridges": 43, "oxygens_on_one_Si": 10, "O_O_bonds": 0}, "structure_from_the_learned_potentials": {"cell_angstrom": [10.5, 10.5, 28.0], "elements": "O O O O O Si Si O Si Si Si Si O O O O O O Si O O O Si O Si Si O Si Si O O O O O O Si O O O O Si O O O O Si Si Si O O O Si Si Si O O O O O O O Si O O O Si O O Si Si O O Hf O O O Hf Hf O O O O Hf O O Hf O O Hf O Hf O O O Hf O O O O O Hf Hf O O O O O O O Hf O O O O O O O Hf Hf Hf Hf O O O O O Hf O O Hf Hf O O Hf Hf O O Hf Hf O Hf Hf O O Ge O Ge Sr O O O Sr O O", "tags": "0001110111010010110000111011001110100011000101001010110000100111100011111221121121211121112222111222211222222112111211222111222222121121121112211111111111", "positions_angstrom": [[0.65, 7.372, 8.832], [7.923, 1.244, 9.06], [8.606, 9.774, 6.048], [1.853, 3.063, 12.953], [5.01, 10.004, 12.568], [7.65, 6.893, 10.246], [7.054, 9.508, 6.49], [6.316, 7.695, 10.67], [8.724, 2.602, 9.272], [5.207, 3.842, 14.991], [3.577, 5.791, 7.422], [4.968, 7.09, 11.339], [9.646, 9.429, 8.355], [1.666, 3.479, 5.496], [9.003, 7.742, 10.332], [0.365, 2.667, 7.594], [10.262, 4.562, 12.074], [3.493, 7.457, 10.66], [6.63, 6.561, 7.226], [2.725, 1.775, 7.117], [2.504, 6.864, 6.823], [7.392, 6.573, 8.67], [2.605, 1.665, 12.593], [1.406, 0.972, 11.718], [7.424, 2.283, 13.711], [6.426, 0.661, 8.798], [5.688, 0.546, 10.216], [8.689, 4.355, 11.783], [10.016, 9.482, 6.787], [9.395, 3.806, 5.723], [10.074, 1.885, 9.986], [7.924, 5.774, 11.466], [5.092, 7.425, 12.893], [0.58, 0.2, 6.604], [6.509, 1.727, 12.494], [1.262, 1.297, 7.607], [8.175, 3.65, 8.036], [7.003, 2.709, 5.796], [8.259, 3.47, 10.538], [4.759, 5.487, 10.919], [0.353, 3.848, 6.447], [1.536, 0.612, 9.035], [5.041, 6.431, 7.514], [3.975, 1.772, 11.755], [3.737, 4.37, 6.677], [0.825, 5.599, 15.544], [5.783, 1.675, 6.106], [3.136, 2.977, 6.112], [8.166, 3.656, 13.173], [4.432, 2.27, 5.379], [10.06, 4.16, 18.863], [7.929, 3.869, 6.449], [3.22, 5.832, 10.403], [0.606, 0.666, 10.353], [6.676, 9.743, 8.063], [6.801, 7.912, 6.32], [5.627, 1.62, 7.74], [6.175, 0.134, 5.664], [6.587, 2.738, 15.044], [0.434, 5.36, 7.064], [0.163, 8.031, 6.37], [10.176, 8.495, 9.551], [0.178, 9.611, 10.619], [5.238, 4.247, 16.592], [6.176, 10.484, 14.77], [0.928, 6.899, 7.276], [2.892, 5.455, 8.854], [7.207, 5.324, 6.339], [5.335, 0.869, 11.758], [1.304, 4.554, 12.629], [2.126, 5.208, 11.404], [1.402, 5.339, 14.04], [9.911, 2.78, 17.43], [1.178, 0.3, 20.608], [9.923, 8.405, 22.619], [6.5, 6.73, 18.95], [6.313, 7.97, 17.208], [2.926, 1.716, 21.092], [7.874, 9.414, 16.61], [9.929, 1.442, 19.022], [6.427, 0.346, 22.563], [7.625, 8.87, 13.446], [9.924, 6.965, 21.095], [2.889, 9.398, 18.823], [0.596, 4.238, 16.434], [8.259, 5.469, 18.474], [4.674, 8.079, 20.805], [1.148, 9.007, 16.903], [1.123, 0.116, 18.451], [2.788, 0.699, 13.899], [4.675, 9.552, 22.194], [8.186, 5.551, 20.609], [2.925, 0.347, 22.565], [8.172, 8.077, 20.807], [4.41, 0.795, 15.25], [4.954, 1.562, 16.988], [9.696, 9.327, 15.049], [6.421, 8.405, 22.621], [4.675, 2.83, 20.802], [6.426, 5.595, 22.564], [4.675, 4.302, 22.192], [1.311, 5.264, 18.481], [9.739, 9.467, 18.461], [9.928, 5.596, 22.569], [2.925, 5.597, 22.566], [2.926, 8.407, 22.619], [8.186, 0.299, 20.609], [1.177, 5.549, 20.61], [9.927, 0.345, 22.566], [9.735, 8.166, 16.822], [6.441, 4.214, 18.803], [8.176, 2.828, 20.806], [4.587, 6.903, 17.204], [3.983, 9.721, 16.548], [10.05, 6.566, 15.434], [1.174, 8.078, 20.808], [8.275, 4.058, 16.974], [2.883, 8.053, 17.356], [2.924, 6.967, 21.094], [6.423, 6.966, 21.095], [1.176, 9.552, 22.194], [4.082, 2.732, 14.688], [0.797, 1.361, 16.868], [1.831, 6.348, 16.614], [4.68, 0.303, 20.608], [9.927, 3.155, 22.616], [8.176, 9.551, 22.194], [6.424, 3.156, 22.618], [1.178, 2.828, 20.805], [1.178, 4.301, 22.194], [8.057, 0.1, 18.494], [2.928, 3.156, 22.618], [6.219, 9.51, 18.511], [4.671, 5.28, 18.465], [6.424, 1.718, 21.093], [10.009, 6.715, 18.61], [8.243, 1.532, 17.079], [8.179, 4.301, 22.193], [4.463, 0.263, 18.513], [6.448, 1.499, 18.997], [6.606, 2.82, 17.383], [9.927, 1.714, 21.092], [4.676, 5.552, 20.608], [2.829, 1.379, 18.967], [8.044, 9.968, 14.834], [7.978, 6.857, 16.915], [5.852, 8.829, 13.67], [7.579, 6.191, 14.404], [2.772, 6.758, 18.986], [5.949, 7.946, 15.214], [2.986, 4.243, 18.483], [0.525, 0.655, 14.632], [5.614, 4.976, 14.021], [8.529, 1.148, 14.176]]}, "structure_after_r2SCAN": {"cell_angstrom": [10.5, 10.5, 28.0], "elements": "O O O O O Si Si O Si Si Si Si O O O O O O Si O O O Si O Si Si O Si Si O O O O O O Si O O O O Si O O O O Si Si Si O O O Si Si Si O O O O O O O Si O O O Si O O Si Si O O Hf O O O Hf Hf O O O O Hf O O Hf O O Hf O Hf O O O Hf O O O O O Hf Hf O O O O O O O Hf O O O O O O O Hf Hf Hf Hf O O O O O Hf O O Hf Hf O O Hf Hf O O Hf Hf O Hf Hf O O Ge O Ge Sr O O O Sr O O", "tags": "0001110111010010110000111011001110100011000101001010110000100111100011111221121121211121112222111222211222222112111211222111222222121121121112211111111111", "positions_angstrom": [[0.65, 7.372, 8.832], [7.923, 1.244, 9.06], [8.606, 9.774, 6.048], [1.596, 3.401, 12.714], [4.644, 10.417, 12.496], [7.556, 7.046, 10.203], [7.054, 9.508, 6.49], [6.233, 7.908, 10.528], [8.675, 2.632, 9.293], [4.874, 4.329, 14.75], [3.577, 5.791, 7.422], [4.838, 7.371, 11.173], [9.646, 9.429, 8.355], [1.666, 3.479, 5.496], [8.965, 7.8, 10.325], [0.365, 2.667, 7.594], [10.049, 4.88, 11.935], [3.418, 7.69, 10.362], [6.63, 6.561, 7.226], [2.725, 1.775, 7.117], [2.504, 6.864, 6.823], [7.392, 6.573, 8.67], [2.397, 2.01, 12.478], [1.256, 1.131, 11.7], [7.116, 2.638, 13.619], [6.426, 0.661, 8.798], [5.602, 0.691, 10.179], [8.495, 4.549, 11.719], [10.016, 9.482, 6.787], [9.395, 3.806, 5.723], [10.044, 1.937, 9.934], [7.674, 5.91, 11.379], [4.815, 7.844, 12.683], [0.58, 0.2, 6.604], [6.238, 2.095, 12.367], [1.262, 1.297, 7.607], [8.175, 3.65, 8.036], [7.003, 2.709, 5.796], [8.192, 3.52, 10.541], [4.615, 5.738, 10.938], [0.353, 3.848, 6.447], [1.536, 0.612, 9.035], [5.041, 6.431, 7.514], [3.728, 2.108, 11.551], [3.737, 4.37, 6.677], [0.463, 6.074, 15.382], [5.783, 1.675, 6.106], [3.136, 2.977, 6.112], [7.957, 3.959, 13.135], [4.432, 2.27, 5.379], [9.593, 4.719, 18.679], [7.929, 3.869, 6.449], [3.111, 6.054, 10.342], [0.559, 0.711, 10.324], [6.676, 9.743, 8.063], [6.801, 7.912, 6.32], [5.627, 1.62, 7.74], [6.175, 0.134, 5.664], [6.201, 3.131, 14.891], [0.434, 5.36, 7.064], [0.163, 8.031, 6.37], [10.179, 8.509, 9.559], [0.185, 9.64, 10.611], [4.828, 4.781, 16.338], [5.884, 10.904, 14.645], [0.928, 6.899, 7.276], [2.892, 5.455, 8.854], [7.207, 5.324, 6.339], [5.09, 1.204, 11.629], [1.072, 4.911, 12.507], [1.926, 5.625, 11.338], [1.098, 5.694, 13.921], [9.466, 3.321, 17.241], [0.716, 0.89, 20.421], [9.46, 8.996, 22.431], [6.056, 7.302, 18.765], [5.898, 8.516, 17.051], [2.463, 2.307, 20.904], [7.516, 9.912, 16.465], [9.486, 2.01, 18.834], [5.965, 0.937, 22.376], [7.268, 9.292, 13.26], [9.461, 7.556, 20.908], [2.453, 9.969, 18.635], [0.217, 4.754, 16.315], [7.819, 5.999, 18.296], [4.212, 8.67, 20.617], [0.734, 9.591, 16.692], [0.683, 0.679, 18.279], [2.544, 1.117, 13.831], [4.213, 10.143, 22.006], [7.724, 6.142, 20.422], [2.462, 0.938, 22.377], [7.709, 8.668, 20.62], [4.164, 1.311, 15.089], [4.506, 2.14, 16.826], [9.306, 9.649, 14.854], [5.959, 8.996, 22.434], [4.212, 3.421, 20.614], [5.964, 6.186, 22.376], [4.213, 4.893, 22.005], [0.87, 5.817, 18.312], [9.322, 10.016, 18.293], [9.465, 6.187, 22.381], [2.463, 6.188, 22.379], [2.463, 8.998, 22.432], [7.724, 0.89, 20.422], [0.715, 6.14, 20.422], [9.465, 0.936, 22.379], [9.342, 8.652, 16.7], [5.994, 4.79, 18.607], [7.713, 3.419, 20.619], [4.156, 7.472, 17.037], [3.614, 10.255, 16.364], [9.671, 7.006, 15.249], [0.712, 8.668, 20.621], [7.835, 4.607, 16.775], [2.462, 8.622, 17.173], [2.461, 7.558, 20.906], [5.96, 7.557, 20.908], [0.713, 10.143, 22.007], [3.764, 3.225, 14.392], [0.331, 1.89, 16.677], [1.432, 6.896, 16.426], [4.217, 0.894, 20.421], [9.464, 3.746, 22.428], [7.713, 10.142, 22.006], [5.961, 3.747, 22.43], [0.715, 3.419, 20.617], [0.715, 4.892, 22.006], [7.627, 0.652, 18.323], [2.465, 3.746, 22.431], [5.785, 10.085, 18.313], [4.228, 5.849, 18.281], [5.962, 2.309, 20.906], [9.592, 7.272, 18.424], [7.795, 2.077, 16.914], [7.716, 4.892, 22.006], [4.015, 0.835, 18.338], [6.003, 2.07, 18.816], [6.167, 3.372, 17.209], [9.464, 2.305, 20.905], [4.214, 6.143, 20.42], [2.377, 1.952, 18.768], [7.697, 10.368, 14.664], [7.57, 7.383, 16.755], [5.509, 9.23, 13.522], [7.315, 6.637, 14.288], [2.307, 7.338, 18.798], [5.568, 8.363, 15.049], [2.556, 4.816, 18.311], [0.287, 0.878, 14.553], [5.402, 5.399, 13.772], [8.229, 1.527, 14.085]]}, "run_times": ["melt and quench of 2 cells with the learned potential PET-MAD, 64 runs (154 atoms): 1,842 to 5,367 s each on 4 vCPUs (AMD EPYC, Intel Xeon).", "r²SCAN relaxation, 128 runs (154 atoms): 109 to 813 s each on 16 vCPUs (AMD EPYC, Intel Xeon).", "HSE06 single point, 4 runs (154 atoms): 447 to 645 s each on 16 vCPUs (AMD EPYC)."]}